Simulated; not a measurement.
{"material": "amorphous InGaZnO₄", "defect": "Pt in place of In", "method": "These results are calculated by density functional theory, in the hybrid HSE06 unless a key names another functional. The film is modelled by 6 periodic cells, with no surface, which were chosen from 8 for a low energy and a wide gap. First the learned potential PET-MAD-S 1.6 quenched them from the melt at about 60 K/ps, with springs to keep hot anions from pairing. r²SCAN then aged each by keeping whichever of over 100 local disturbances lowered it, and r²SCAN+rVV10 relaxed it to zero stress. Plain r²SCAN then relaxed its atoms once more. Each site is a random In atom of a cell. The film only relaxes about the defect, and isn't melted or annealed with it, so an impurity that was there during growth may be bonded otherwise. Our plane-wave PAW DFT code relaxed each charge at fixed volume and spin, first in r²SCAN (500 eV) from distorted starts and from the neighbouring charges' structures, and then in HSE06 (450 eV) from the best of those, at the k-point (¼, ¼, ¼), with Γ too for the band edges. Spin–orbit coupling and zero-point motion are left out. Charged cells have Kumagai and Oba's correction, and vertical levels that of Gake et al., both in our own code, with the film's dielectric constants from perturbation theory in r²SCAN, at Γ in one to three of its cells.", "known_error": "In our tests, mostly on vacancies, H and main-group guests in oxides and nitrides, a site's thermodynamic level in HSE06 moved by 0.05 eV in VASP at the same structures (root mean square), by 0.2 in a cell four times as large, and by 0.2 with 60% more starts, which moved a mean of six sites by 0.1. Most hardly moved, and a few by 1 eV or more. Those starts moved HSE06's vertical levels by 0.4 eV, and formation energies in both HSE06 and r²SCAN by 0.2, apart from two sites in Si₃N₄. Where we compared them, HSE06's gaps of such cells lay from about 1.5 eV under measured ones (SiO₂ and AlN) to about 1 over (Nb₂O₅), so whether a level near an edge is in a real film's gap isn't settled.", "check_against_measurements": "In HSE06, eleven vertical levels in amorphous oxides were 0.9 eV from measured absorption, photoemission and detrapping energies (root mean square), which misses our bar of 0.6, though an absorption also has the attraction that these leave out. The error in a change was 1.2 eV, against 2.1 for predicting none. HSE06's thermodynamic levels in two silicate glasses failed against redox potentials in melts: under 80% of pairs were in order, and changes were worse than predicting none. A melt compensates each charge and these cells don't, and the errors follow the defect's charge, by about 1 eV for each unit.", "definitions": "A level is the Fermi level at which two relaxed charges are equal in energy, whatever barrier lies between them. A vertical level keeps the atoms of its first charge, and has no attraction between electron and hole. Each method's edges are its own highest filled and lowest empty levels of the same cell with nothing added. They can be tail states, and they and the film's own traps can lie on the miscoordinated atoms that a fast quench leaves. U is the level at which a charge gains an electron less that at which it loses one. It is given only at sites where every carrier is on or beside the defect, and the spin on the Pt changes in both steps with no bond between anions made or broken, so its mean needn't be the difference of the mean levels. A carrier counts as spread if under about half of it lies in a sphere of 15 atoms' volume. So small a cell can't hold a shallow, hydrogen-like state. A state with no unpaired electron is spin-restricted. Each method has its own state of each charge, which is the lowest that it found, except that one with a spread carrier has to be 0.7 eV lower to count, and one with a carrier trapped elsewhere 0.5 eV. Charges that weren't tried can be lower, as the film itself can trap further carriers. A bond is any contact within 0.45 Å of the covalent radii's sum that no third atom bridges at over 80°. Formation energies have the Fermi level at the method's own valence edge, and exchange atoms with fcc Pt and tetragonal In. They leave out what the glass itself gained, where undoing the defect shows a gain. If the Pt held all the change, its formal valence would be the charge plus 3. An atom's spin or share is that in its Voronoi cell.", "charges_tried": ["+1", "0", "−1", "−2", "−3"], "site": "1 of 6", "place_angstrom": [2.35, 1.67, 3.27], "bonds_of_the_In_that_was_there_in_r2scan": "O at 2.07, O at 2.10, O at 2.12, O at 2.14, O at 2.14 Å", "the_host_cells_atoms_by_number_of_bonds_in_r2scan": {"Ga": {"4": 6, "5": 8, "6": 1}, "In": {"5": 6, "6": 9}, "O": {"2": 1, "3": 20, "4": 38, "5": 1}, "Zn": {"4": 11, "5": 3, "6": 1}}, "structure_before_relaxing_made_from_the_r2scan_host": {"lattice_angstrom": [[10.942, -0.154, -0.306], [-0.154, 10.827, 0.158], [-0.302, 0.157, 10.75]], "positions_angstrom": {"Ga1": [3.92, 10.62, 8.98], "Ga2": [4.67, 2.75, 1.48], "Ga3": [8.18, 0.43, 5.32], "Ga4": [5.01, 9.77, 6.33], "Ga5": [0.41, 10.18, 9.8], "Ga6": [4.98, 7.7, 8.51], "Ga7": [7.88, 6.59, 10.1], "Ga8": [2.89, 10.76, 1.01], "Ga9": [5.82, 5.01, 3.67], "Ga10": [0.45, 5.38, 10.34], "Ga11": [8.26, 3.6, 6.56], "Ga12": [8.92, 6.56, 2.73], "Ga13": [6.26, 7.88, 3.9], "Ga14": [7.44, 6.81, 6.64], "Ga15": [8.37, 9.06, 1.46], "In16": [-0.2, 1.94, 5.29], "In17": [5.55, 2.37, 5.08], "In18": [5.66, 10.84, 2.97], "In19": [5.35, 5.43, 0.11], "In20": [1.69, 7.91, 7.05], "In21": [1.86, 0.28, 6.72], "In22": [3.07, 6.03, 2.58], "In23": [0.12, 4.09, 2.6], "In24": [2.75, 7.51, -0.29], "In25": [2.45, 4.02, 5.53], "In26": [0.57, 8.9, 2.4], "In27": [7.82, 9.44, 8.82], "In28": [8.68, 3.73, 10.2], "In29": [10.15, 1.23, 0.97], "O30": [9.84, 9.07, 9.24], "O31": [10.08, 5.34, 3.38], "O32": [4.79, 6.64, 4.02], "O33": [7.09, 9.92, 10.76], "O34": [3.82, 6.34, 9.24], "O35": [3.52, 3.52, 7.54], "O36": [9.29, 3.31, 8.1], "O37": [1.39, 9.42, 11.23], "O38": [9.79, 8.13, 3.26], "O39": [4.58, 4.26, 5.17], "O40": [9.6, 5.67, 9.81], "O41": [1.33, 4.12, 9.21], "O42": [6.87, 3.57, 4.03], "O43": [8.33, 0.29, 7.45], "O44": [0.33, 1.56, 7.42], "O45": [2.93, 1.9, 1.26], "O46": [1.66, 6.07, 0.93], "O47": [4.3, 7.04, 1.15], "O48": [4.81, 9.42, 4.46], "O49": [6.53, 3.07, 7.01], "O50": [3.78, 11.0, 7.17], "O51": [2.11, 4.25, 3.4], "O52": [8.77, 2.26, 5.42], "O53": [2.21, -0.34, 2.62], "O54": [9.93, 10.03, 1.48], "O55": [2.04, 1.89, 5.3], "O56": [8.43, 5.36, 6.09], "O57": [6.29, 0.52, 5.81], "O58": [7.02, 4.96, 10.36], "O59": [2.82, 0.84, 9.75], "O60": [5.72, 6.28, 7.21], "O61": [6.14, 7.41, 10.08], "O62": [4.22, 3.69, 10.53], "O63": [6.76, 8.94, 2.45], "O64": [2.45, 5.96, 6.43], "O65": [1.06, 6.87, 9.0], "O66": [7.18, 8.17, 5.47], "O67": [4.83, 4.52, 2.15], "O68": [5.95, 9.24, 7.88], "O69": [6.26, 1.79, 1.43], "O70": [7.18, 6.3, 3.23], "O71": [4.48, 1.68, 3.42], "O72": [1.47, 9.47, 5.53], "O73": [0.13, 1.08, 10.25], "O74": [8.47, 7.42, 11.72], "O75": [7.66, 0.65, 3.5], "O76": [-0.36, 7.47, 6.56], "O77": [9.75, 10.63, 5.23], "O78": [3.97, 8.96, 9.68], "O79": [1.44, 9.65, 8.36], "O80": [11.18, 1.84, 2.84], "O81": [5.44, 1.08, 9.13], "O82": [4.58, 10.18, 1.33], "O83": [0.31, 4.06, 5.92], "O84": [2.0, 7.68, 3.3], "O85": [8.15, 7.33, 8.29], "O86": [9.11, 3.06, 1.6], "O87": [3.84, 8.24, 6.88], "O88": [8.72, 1.49, -0.64], "O89": [0.32, 3.55, 0.58], "Zn90": [0.23, 3.51, 7.78], "Zn91": [1.79, 2.4, -0.31], "Zn92": [9.68, 1.3, 8.42], "Zn93": [5.19, 4.44, 7.19], "Zn94": [7.72, 2.47, 2.73], "Zn95": [6.65, 0.99, 10.67], "Zn96": [2.66, 5.19, 8.29], "Zn97": [6.65, 1.21, 7.69], "Zn98": [10.31, 8.85, 5.02], "Zn99": [5.57, 8.6, 0.63], "Zn100": [10.29, 5.62, 5.32], "Zn101": [4.0, 2.49, 9.1], "Zn102": [2.89, 9.17, 4.14], "Zn103": [4.2, 6.64, 5.83], "Zn104": [10.15, 7.34, 8.29], "Pt105": [2.35, 1.67, 3.27]}}, "gap_in_hse06_ev": 2.77, "gap_in_r2scan_ev": 1.57, "levels": [{"charges": "+1/0", "above_valence_edge_in_hse06_ev": 2.28, "below_conduction_edge_in_hse06_ev": 0.49, "above_valence_edge_in_r2scan_ev": 1.47}, {"charges": "0/−1", "above_valence_edge_in_hse06_ev": 2.81, "below_conduction_edge_in_hse06_ev": -0.04, "above_valence_edge_in_r2scan_ev": 2.02, "notes_on_hse06": ["Here it lies above the conduction edge, so charge −1 is at best metastable."]}, {"charges": "−1/−2", "above_valence_edge_in_hse06_ev": 3.5, "below_conduction_edge_in_hse06_ev": -0.73, "above_valence_edge_in_r2scan_ev": 2.25, "notes_on_hse06": ["Here it lies above the conduction edge, so charge −2 is at best metastable."]}, {"charges": "−2/−3", "above_valence_edge_in_hse06_ev": 2.55, "below_conduction_edge_in_hse06_ev": 0.22, "above_valence_edge_in_r2scan_ev": 1.72, "notes_on_hse06": ["Here neither charge is the lowest anywhere in the gap."]}, {"charges": "−1/−3", "above_valence_edge_in_hse06_ev": 3.03, "below_conduction_edge_in_hse06_ev": -0.26, "above_valence_edge_in_r2scan_ev": 1.99, "notes_on_hse06": ["Here it lies above the conduction edge, so charge −3 is at best metastable."]}], "vertical_levels": [{"from_charge": "0", "to_charge": "+1", "above_valence_edge_in_hse06_ev": 0.71, "below_conduction_edge_in_hse06_ev": 2.06}, {"from_charge": "0", "to_charge": "−1", "above_valence_edge_in_hse06_ev": 3.82, "below_conduction_edge_in_hse06_ev": -1.05, "notes_on_hse06": ["Here it lies within the conduction band."]}, {"from_charge": "−1", "to_charge": "0", "above_valence_edge_in_hse06_ev": 1.65, "below_conduction_edge_in_hse06_ev": 1.12}, {"from_charge": "−2", "to_charge": "−1", "above_valence_edge_in_hse06_ev": 1.31, "below_conduction_edge_in_hse06_ev": 1.46}, {"from_charge": "−2", "to_charge": "−3", "above_valence_edge_in_hse06_ev": 3.58, "below_conduction_edge_in_hse06_ev": -0.81, "notes_on_hse06": ["Here it lies within the conduction band."]}, {"from_charge": "−3", "to_charge": "−2", "above_valence_edge_in_hse06_ev": 1.61, "below_conduction_edge_in_hse06_ev": 1.16}], "u_by_charge_in_hse06_ev": {"0": 0.53, "−1": 0.7, "−2": -0.95}, "states_in_hse06": [{"charge": "+1", "unpaired_electrons": 0, "carriers": "on or beside the defect", "lowest_of_the_charges_tried_at_fermi_levels": "below 2.28 eV", "formation_energy_in_r2scan_ev": 2.18, "correction_included_in_hse06_ev": 0.19, "bonds_of_the_added_Pt": "O at 1.98, O at 1.98, O at 1.99, O at 2.02, O at 2.02, O at 2.11 Å", "unpaired_electrons_tried_in_either_method": [0, 2, 4], "starts": {"HSE06": 1, "r²SCAN": 10}, "largest_force_ev_per_angstrom": 0.025, "relaxed_positions_of_atoms_that_moved_over_0.15_angstrom": {"O51": [2.14, 3.93, 3.41], "O53": [2.28, -0.13, 2.75], "O55": [1.99, 1.82, 5.17], "O71": [4.35, 1.76, 3.35], "Pt105": [2.33, 1.83, 3.22]}}, {"charge": "0", "unpaired_electrons": 1, "carriers": "on or beside the defect", "lowest_of_the_charges_tried_at_fermi_levels": "above 2.28 eV", "formation_energy_in_r2scan_ev": 3.65, "bonds_of_the_added_Pt": "O at 1.99, O at 2.01, O at 2.02, O at 2.03, O at 2.21 Å", "atoms_with_most_spin": [{"atom": "Pt105", "spin": 0.61}, {"atom": "O53", "spin": 0.21, "from_the_added_atom_angstrom": 2.2, "bonds": "Ga at 1.94, Zn at 2.04, In at 2.19, Pt at 2.21 Å"}], "unpaired_electrons_tried_in_either_method": [1, 3], "starts": {"HSE06": 1, "r²SCAN": 13}, "largest_force_ev_per_angstrom": 0.018, "relaxed_positions_of_atoms_that_moved_over_0.15_angstrom": {"O51": [2.07, 4.48, 3.46], "O80": [11.34, 1.85, 2.84]}}, {"charge": "−1", "unpaired_electrons": 0, "carriers": "on or beside the defect", "formation_energy_in_r2scan_ev": 5.68, "correction_included_in_hse06_ev": 0.12, "bonds_of_the_added_Pt": "O at 1.99, O at 2.02, O at 2.03, O at 2.05 Å", "other_minima": [{"uncorrected_energy_over_this_in_hse06_ev": 0.28, "unpaired_electrons": 0}, {"uncorrected_energy_over_this_in_hse06_ev": 0.86, "unpaired_electrons": 2, "carriers": "some away from the defect"}], "unpaired_electrons_tried_in_either_method": [0, 2], "starts": {"HSE06": 3, "r²SCAN": 16}, "largest_force_ev_per_angstrom": 0.009, "relaxed_positions_of_atoms_that_moved_over_0.15_angstrom": {"In22": [3.06, 6.19, 2.55], "O30": [9.85, 9.16, 9.12], "O45": [2.92, 1.87, 1.41], "O51": [1.95, 4.77, 3.51], "O53": [2.04, -0.45, 2.5], "O80": [11.37, 1.89, 2.89], "O86": [9.2, 2.94, 1.67], "Zn102": [2.81, 9.33, 4.07], "Pt105": [2.46, 1.85, 3.39]}}, {"charge": "−2", "unpaired_electrons": 1, "carriers": "on or beside the defect", "formation_energy_in_r2scan_ev": 7.93, "correction_included_in_hse06_ev": 0.33, "bonds_of_the_added_Pt": "O at 2.03, O at 2.04, O at 2.13, Zn at 2.85, In at 2.87 Å", "atoms_with_most_spin": [{"atom": "Pt105", "spin": 0.48}, {"atom": "O71", "spin": 0.18, "from_the_added_atom_angstrom": 2.1, "bonds": "Pt at 2.13, Ga at 2.14, In at 2.19, In at 2.22 Å"}], "unpaired_electrons_tried_in_either_method": [1, 3], "starts": {"HSE06": 3, "r²SCAN": 17}, "largest_force_ev_per_angstrom": 0.012, "relaxed_positions_of_atoms_that_moved_over_0.15_angstrom": {"Ga2": [4.49, 2.76, 1.61], "Ga3": [8.11, 0.57, 5.01], "Ga4": [5.2, 9.64, 6.33], "Ga5": [0.53, 10.2, 9.7], "Ga7": [7.82, 6.48, 9.96], "Ga8": [2.8, 10.93, 1.03], "Ga9": [5.69, 4.92, 3.75], "Ga12": [8.57, 5.79, 2.37], "Ga15": [8.43, 8.81, 1.69], "In16": [-0.17, 1.82, 5.12], "In17": [5.17, 2.42, 5.33], "In21": [2.08, 0.29, 6.58], "In22": [3.07, 6.21, 2.57], "In25": [2.4, 4.15, 5.32], "In27": [7.86, 9.47, 9.0], "In29": [10.49, 0.93, 1.04], "O30": [9.93, 9.16, 9.02], "O31": [10.12, 5.53, 3.31], "O33": [7.04, 9.8, 10.91], "O35": [4.02, 3.55, 7.8], "O38": [9.7, 8.32, 3.13], "O39": [4.5, 4.44, 5.18], "O42": [6.63, 3.36, 4.07], "O43": [8.34, 0.35, 7.79], "O44": [0.52, 1.57, 7.19], "O50": [3.96, 10.89, 7.18], "O51": [2.01, 4.62, 3.36], "O53": [1.56, 0.06, 2.34], "O54": [9.9, 9.77, 1.03], "O55": [2.95, 2.12, 5.55], "O58": [6.91, 4.79, 9.75], "O60": [5.78, 6.21, 7.34], "O66": [6.98, 8.12, 5.53], "O69": [6.1, 1.8, 1.42], "O70": [7.07, 6.15, 3.36], "O73": [0.2, 1.12, 10.11], "O74": [8.28, 7.17, 11.71], "O75": [7.7, 0.69, 3.22], "O79": [1.59, 9.7, 8.28], "O80": [10.51, 2.09, 2.76], "O81": [5.57, 1.01, 9.22], "O82": [4.35, 10.13, 1.55], "O84": [2.06, 7.93, 3.16], "O86": [8.55, 4.08, 1.6], "O88": [8.8, 1.61, 0.0], "O89": [0.21, 3.66, 0.59], "Zn91": [1.75, 2.57, -0.26], "Zn92": [9.9, 1.25, 8.24], "Zn93": [5.74, 4.4, 8.12], "Zn94": [7.62, 2.6, 2.57], "Zn95": [6.75, 0.93, 10.8], "Zn96": [2.85, 5.0, 8.28], "Zn101": [4.09, 2.39, 9.32], "Zn103": [4.3, 6.38, 5.96], "Zn104": [10.14, 7.44, 8.15], "Pt105": [2.33, 1.12, 3.89]}}, {"charge": "−3", "unpaired_electrons": 0, "carriers": "on or beside the defect", "formation_energy_in_r2scan_ev": 9.65, "correction_included_in_hse06_ev": 0.89, "bonds_of_the_added_Pt": "O at 1.99, O at 2.08, O at 2.23, In at 2.63, In at 2.66 Å", "unpaired_electrons_tried_in_either_method": [0, 2], "starts": {"HSE06": 2, "r²SCAN": 17}, "largest_force_ev_per_angstrom": 0.039, "relaxed_positions_of_atoms_that_moved_over_0.15_angstrom": {"Ga2": [4.46, 2.75, 1.7], "Ga3": [8.11, 0.56, 5.06], "Ga7": [7.82, 6.53, 9.95], "Ga8": [2.84, 10.91, 1.17], "Ga12": [8.62, 5.8, 2.34], "Ga15": [8.46, 8.83, 1.69], "In16": [-0.1, 1.65, 5.01], "In17": [5.2, 2.48, 5.32], "In21": [1.99, 0.25, 6.55], "In22": [3.11, 6.17, 2.56], "In25": [2.39, 4.19, 5.3], "In29": [10.28, 1.04, 0.91], "O30": [9.94, 9.17, 9.08], "O31": [10.14, 5.48, 3.29], "O33": [7.1, 9.83, 10.89], "O35": [4.09, 3.59, 7.87], "O38": [9.71, 8.26, 3.12], "O39": [4.54, 4.5, 5.17], "O42": [6.71, 3.42, 4.11], "O43": [8.32, 0.36, 7.72], "O44": [0.49, 1.54, 7.27], "O45": [2.77, 1.95, 1.31], "O51": [2.04, 4.57, 3.32], "O52": [8.95, 2.22, 5.37], "O53": [1.96, -0.21, 2.65], "O54": [9.95, 9.85, 1.15], "O55": [3.03, 2.26, 5.67], "O58": [6.88, 4.84, 9.74], "O62": [4.08, 3.74, 10.71], "O69": [6.12, 1.86, 1.41], "O70": [7.11, 6.17, 3.3], "O72": [1.43, 9.28, 5.57], "O74": [8.32, 7.21, 11.68], "O75": [7.71, 0.71, 3.25], "O77": [9.56, 10.52, 5.25], "O79": [1.62, 9.72, 8.34], "O80": [10.36, 2.08, 2.66], "O82": [4.48, 10.18, 1.48], "O84": [2.04, 7.81, 3.21], "O86": [8.53, 4.11, 1.53], "O88": [8.67, 1.64, -0.21], "O89": [0.18, 3.64, 0.57], "Zn90": [0.31, 3.49, 7.63], "Zn92": [9.87, 1.27, 8.21], "Zn93": [5.79, 4.45, 8.06], "Zn94": [7.64, 2.63, 2.58], "Zn96": [2.87, 5.0, 8.29], "Zn101": [4.13, 2.42, 9.36], "Zn103": [4.32, 6.42, 5.94], "Pt105": [2.36, 1.2, 4.12]}}]}